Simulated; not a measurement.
{"formula": "Ra(OH)Cl", "space_group": "Pnma", "property": "refractive index and optical absorption", "method": {"name": "r²SCAN by independent particles, moved to HSE06's gap, without excitons, local fields, phonons or spin–orbit coupling", "program": "dft", "known_error": "In our tests on 54 crystals with direct gaps over 1.2 eV, it missed the refractive index measured below the gap by 3% on average, while Abbe numbers were about a quarter too high, and absorption near the edge was often only half the measured."}, "notes": ["The onsets share the error of HSE06's gap. In our tests on 19 crystals other than halides to which it gave over 6 eV, HSE06 missed the measured gap, mostly an edge of absorption, by 0.65 eV on average, and was usually too narrow.", "The remaining notes are on the crystal's structure and ground state.", "Nearly all the compounds of Ra from which the hull is built are copies of like elements' compounds, so a missing competing phase is likelier than usual.", "The gap in r²SCAN is typically 20 to 30% too narrow, by our tests."], "caution": "Some of these results are doubtful; see the notes after them.", "structure": {"cell": {"a": 7.59, "b": 4.937, "c": 8.361}, "sites": [["Ra", "4c", 0.1886, 0.25, 0.1068], ["O", "4c", 0.3321, 0.25, 0.4254], ["H", "4c", 0.212, 0.25, 0.4641], ["Cl", "4c", 0.4985, 0.25, 0.8266]], "relaxed_in": "r²SCAN", "starting_structure": "a guess, made by putting other elements into another crystal's structure, with its cell estimated from like compounds, by learned potentials and a fit to DFT's volumes"}, "values": {"refractive_index_at_long_wavelengths": 1.76, "electronic_permittivity": 3.1, "refractive_index_at_589_nm": 1.78, "refractive_index_at_589_nm_by_polarisation": {"along a": 1.78, "along b": 1.79, "along c": 1.78}, "birefringence_at_long_wavelengths": 0.006, "birefringence_at_589_nm": 0.006, "abbe_number": 52, "onset_of_direct_absorption_at_1_per_μm_eV": 6.21, "onset_above_band_gap_eV": 0.04, "onset_of_direct_absorption_at_10_per_μm_eV": 7.27, "direct_absorption_at_589_nm_per_μm": 0, "efficiency_of_an_ideal_solar_cell_0.5_μm_thick_by_direct_absorption_percent": 0.0}, "ground_state": {"method": "r²SCAN", "program": "dft", "energy_above_hull_meV_per_atom": 0, "magnetic_order": "none"}, "notes_on_the_results": {"notes": ["Every transition is moved up by 0.76 eV, which makes the least direct gap 6.17 eV, as in HSE06. That is also its band gap.", "The transition across r²SCAN's least direct gap, at Γ, is allowed: its Kane energy 2|p|²/m is 5.99 eV, as a mean over polarisations (0.00 along a, 9.1 along b and 8.8 along c). That is summed over the 2 transitions within about 0.03 eV of the lowest.", "Some polarisation reaches 1 per μm at 6.18 eV, and at 6.78 eV all of them do, a spread of 0.60 eV. By axis, it is first reached at 6.78 eV along a, 6.18 eV along b and 6.21 eV along c.", "Up to 13 eV, the mean ε₂, smoothed by 0.1 eV, has a peak of 5.7 at 8.9 eV.", "Spin–orbit coupling, which is left out, narrows the least direct gap by 0.11 eV, and may move the onsets by as much."]}, "run_times": {"this_property": ["HSE06 single point with band energies (16 atoms, 16 k-points, bands at 1 k-point): 9 s on 16 vCPUs (AMD EPYC).", "r²SCAN single point with independent-particle optics, 2 runs (16 atoms, 54 k-points): 28 s (1 k-point for the optics, 56 empty bands) and 7.6 min (81 empty bands, k·p interpolation between the k-points) on 4 vCPUs (Intel Xeon).", "Together these used 35 vCPU-minutes."]}}